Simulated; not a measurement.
{"formula": "Cr4O(PO4)2", "space_group": "P2_1/c", "property": "altermagnetism and spin splitting", "method": {"name": "r²SCAN+U (U = 1 eV on Cr)", "program": "dft", "known_error": "Its classing of a given order agreed with a second analysis for all 137 antiferromagnets in our tests, so it is as sure as the calculated order and structure."}, "notes": ["The remaining notes are on the crystal's structure and ground state.", "In our tests on oxides, the gap in r²SCAN with a U missed measured ones by 0.5 eV on average, and was about as often too wide as too narrow.", "r²SCAN+U can choose the wrong magnetic order, or give one to a crystal that really has none."], "structure": {"cell": {"a": 6.38, "b": 11.951, "c": 9.461, "beta": 105.73}, "sites": [["Cr", "4e", 0.0413, 0.1369, 0.3162], ["Cr", "4e", 0.2838, 0.1104, 0.7537], ["Cr", "4e", 0.311, 0.5997, 0.453], ["Cr", "4e", 0.4176, 0.6116, 0.1005], ["P", "4e", 0.2144, 0.1787, 0.0863], ["P", "4e", 0.2546, 0.6197, 0.8055], ["O", "4e", 0.0192, 0.1062, 0.1003], ["O", "4e", 0.0193, 0.6475, 0.7305], ["O", "4e", 0.1436, 0.2075, 0.5182], ["O", "4e", 0.2527, 0.5571, 0.2368], ["O", "4e", 0.275, 0.5151, 0.908], ["O", "4e", 0.3313, 0.2043, 0.2546], ["O", "4e", 0.3578, 0.1096, 0.0146], ["O", "4e", 0.3712, 0.7101, 0.9153], ["O", "4e", 0.3801, 0.6025, 0.6874]], "relaxed_in": "r²SCAN+U (U = 1 eV on Cr)", "starting_structure": "a calculated one from the Materials Project"}, "values": {"is_altermagnet": false, "largest_spin_moment_within_a_sphere_μB": 3.12, "best_other_order_less_best_altermagnet_meV_per_magnetic_atom": -2.3}, "ground_state": {"method": "r²SCAN+U", "program": "dft", "energy_above_hull_meV_per_atom": 138, "magnetic_order": "antiferromagnetic"}, "notes_on_the_results": {"notes": ["In the calculated order, spins are opposed in all of the Cr1–Cr3 pairs at 2.94 Å and in all of the Cr2–Cr3 pairs at 3.12 Å. An element's sites are numbered as they come in the structure. The real crystal's pattern can be another.", "It isn't an altermagnet, since an inversion takes one spin's atoms to the other's, which makes the two spins' bands the same at every k-point. Of the orders that were searched, the best altermagnet lies 2.3 meV per Cr higher. That compares the best order of each sort on the structure and k-points of the search's rougher runs, and so leaves out what each gains by relaxing."]}}